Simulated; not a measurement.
{"formula": "BiCu3S3", "space_group": "P2_12_12_1", "property": "point defect", "of": {"defect": "Bi on Cu's site", "site": ["Cu", "4a", 0.1282, 0.3637, 0.9145]}, "method": {"name": "r²SCAN supercell at one k-point, searched from several starting structures in PBEsol, corrected for its size, and set against HSE06's band edges", "program": "VASP 6.6.1, with our DFT code for the band edges and the permittivity, and pydefect 0.10.1 for the correction"}, "notes": ["Only the nearest neighbours are listed, so longer bonds may be left out.", "The remaining notes are on the crystal's structure and ground state.", "r²SCAN puts Cu's and Ag's filled d levels too high, so such a compound's gap is typically 0.6 to 1.1 eV too narrow, and can close.", "With spin–orbit coupling a gap in r²SCAN is usually too narrow, so it needn't be nearer the real one than the gap without."], "caution": "Some of these results are doubtful; see the notes after them.", "structure": {"cell": {"a": 6.659, "b": 7.73, "c": 10.46}, "sites": [["Bi", "4a", 0.1232, 0.1961, 0.263], ["Cu", "4a", 0.0256, 0.5599, 0.5417], ["Cu", "4a", 0.0645, 0.1734, 0.5962], ["Cu", "4a", 0.1282, 0.3637, 0.9145], ["S", "4a", 0.0932, 0.8088, 0.4271], ["S", "4a", 0.1019, 0.8271, 0.0585], ["S", "4a", 0.118, 0.5514, 0.7491]], "relaxed_in": "r²SCAN", "starting_structure": "a measured one from the Crystallography Open Database"}, "values": {"stable_charges": null, "transition_levels": null, "formation_energy_with_fermi_level_at_valence_band_top_eV": null, "formation_energy_with_fermi_level_in_mid_gap_eV": null}, "ground_state": {"method": "r²SCAN", "program": "our DFT code", "energy_above_hull_meV_per_atom": 12, "magnetic_order": "none"}, "notes_on_the_results": {"notes": ["Charges from +4 to −4 were calculated, in a supercell of 56 atoms whose images lie 10.2 Å apart. There, at one mean-value k-point, away from Γ, VASP relaxed 36 defect structures with PBEsol, and then, with r²SCAN, the best at each charge that the defect held. A relaxation stops, often at its first step in the second functional, once it is predicted to gain under 4 meV more in the first or 8 meV in the second, and that gain is counted. One that runs out of steps may have up to 50 meV left. The size correction (after Kumagai and Oba) uses a static permittivity of 12.9 to 15.9 by axis. Of three sites it is on the one that is lowest at a charge of +4, by 0.02 and 0.40 eV in PBEsol. Its other charges were started only there, and on another site its levels may differ.", "The band edges are HSE06's, by our DFT code, 1.7 eV apart. Aligned by the mean electrostatic potential, HSE06's valence-band top lies 0.70 eV below r²SCAN's, and its conduction-band bottom level with r²SCAN's, whose gap is 1.00 eV with the supercell's settings. These values leave out spin–orbit coupling, which narrows the ground state's gap by 0.38 eV. Unless it is said below, a deep level stays put while those edges move, so its depth changes by that edge's shift.", "The defect's levels aren't settled, since at a charge of −2 and −4 the whole cell rearranged. Started from the same rearrangement, the perfect supercell gains nothing that matters in PBEsol, so the rearrangement is the defect's own, and reaches too far for this cell.", "The study goes on without counting those runs of the defect, so none of the numbers below is settled. That leaves no calculated state at a charge of −4, though one there may be stable. It may lie far lower, so any formation energy below may be far too high, and any charge beyond those that were calculated is a guess. As the Fermi level rises through the gap, the defect's charge goes from +2 to 0, then −1, then −2. (+2/0) lies 0.80 eV above the valence-band top and 0.91 eV below the conduction-band bottom. It takes more than one electron at once (negative U), and there the charge +1 lies 0.80 eV higher. (0/−1) lies 1.33 eV above the valence-band top and 0.38 eV below the conduction-band bottom. (−1/−2) lies 1.51 eV above the valence-band top and 0.20 eV below the conduction-band bottom.", "At a charge of +2, it has 6 S at 2.72 to 3.11 Å and 2 Cu at 3.03 to 3.16 Å, where Cu had 3 S at 2.26 to 2.29 Å and 3 Cu at 2.60 to 2.73 Å (of which 1 Cu is now 3.70 Å away), and lies 1.2 Å off the site, and one Cu atom has moved 1.2 Å away from the defect's site. At a charge of 0, it has 3 S at 2.69 to 2.95 Å, 2 Cu at 2.81 to 2.89 Å and 1 Bi at 3.19 Å, where Cu had 3 S at 2.26 to 2.29 Å and 3 Cu at 2.60 to 2.73 Å (of which 1 Cu is now 3.40 Å away), and lies 0.7 Å off the site, and one Cu atom has moved 0.9 Å away from the defect's site. At a charge of −1, with one unpaired electron and 38% of the atoms' spin on one Bi, it has 2 S at 2.66 to 2.95 Å, 2 Cu at 2.80 to 2.93 Å and 1 Bi at 3.11 Å, where Cu had 3 S at 2.26 to 2.29 Å and 3 Cu at 2.60 to 2.73 Å (of which 1 Cu is now 3.70 Å away and 1 S is now 3.40 Å away), and lies 1.2 Å off the site, and one Cu atom has moved 1.1 Å away from the defect's site. At a charge of −2, it has 3 S at 2.73 to 3.13 Å, 3 Cu at 2.87 to 3.05 Å and 2 Bi at 3.10 to 3.18 Å, where Cu had 3 S at 2.26 to 2.29 Å and 3 Cu at 2.60 to 2.73 Å (of which 1 Cu is now 3.43 Å away), and lies 0.8 Å off the site, and one S atom has moved 1.4 Å away from the defect's site.", "Formation energy, not settled: 1.44 eV with the Fermi level in mid-gap (−0.16 eV at the valence-band top and 0.85 eV at the conduction-band bottom), under the conditions of growth that favour the defect most, with chemical potentials, counted from the elements at 0 K, of −0.11 eV for Bi and 0.00 eV for Cu, in equilibrium with elemental Cu, solid Cu₃S₂ (structure by analogy) and solid BiCuS₂ from the Materials Project. Where the energy is below zero, the defect would form until it had moved the Fermi level. These energies put the crystal 12 meV per atom above its competing phases of other formulas, which is within the functional's error, so it is taken as level with them, which narrows the chemical potentials' range or fixes them.", "At a charge of −1 the defect can capture a hole from the valence-band top, which frees 1.33 eV. Its luminescence isn't settled, since its levels aren't, so these numbers are only for information. The atoms then move, by 10.5 amu^½ Å in mass-weighted distance, and give 0.31 eV to phonons, so the emission peaks at 1.02 eV. Of that relaxation, 0.03 eV is the correction for the cell's size, mostly for the ions' polarisation beyond it. The motion and its forces are only those within the cell. By the forces that set off that motion, the phonons' mean energy is 12 meV, and so the Huang–Rhys factor is 25. That makes the band 0.15 eV wide at half its height in the cold, and 0.30 eV at 300 K. The two states' parabolas cross 0.83 eV up, which is the classical barrier to capture without light. Any error in HSE06's gap passes into these energies.", "At a charge of +1, −2, −3 and −4 at least one starting structure didn't settle, or rearranged the whole cell, and is left out. That near the conduction-band bottom, and at so high a charge, (−1/−2) may not lie in the gap at all, given the error of the correction for the cell's size.", "These further numbers aren't settled. States at a charge of −2 and −4 aren't counted, since the whole cell rearranged. If they are counted, then by r²SCAN's own states, at +2, +1, 0, −1, −2, −3 and −4, (0/−2) lies 0.38 eV below the conduction-band bottom, and the uncounted state at a charge of −4 misses being stable by 0.32 eV.", "The remaining notes are on the crystal's structure and ground state.", "The ground state's band edges weren't searched for again with spin–orbit coupling, so its gap with that may be too wide."], "on_the_method": {"known_error": "This sort of defect wasn't checked systematically, but donors' levels deeper than 0.1 eV were 0.4 eV from measured ones on average, and anion vacancies' 0.6 eV; formation energies were 0.5 eV off for Schottky and Frenkel pairs, nearly all in halides, and a like calculation of neutral oxygen vacancies was 0.8 eV off."}}, "run_times": {"this_property": ["Our DFT code, r²SCAN single point (28 atoms, 24 k-points): 42 s on 4 vCPUs (AMD EPYC).", "Our DFT code, HSE06 single point with band energies (28 atoms, 36 k-points, bands at 4 k-points): 11 min on 32 vCPUs (Intel Xeon).", "Our DFT code, r²SCAN single point with band energies (28 atoms, 54 k-points, bands at 4 k-points): 18 s on 16 vCPUs (Intel Xeon).", "Our DFT code, r²SCAN DFPT Γ-point phonons, permittivity and Born charges with their ground state (28 atoms, 54 k-points, further k-points of its own for the field's response): 6.0 min on 16 vCPUs (AMD EPYC).", "pydefect, finite-size charge corrections, 41 runs: 2 to 4 s each on 4 vCPUs, summing to 89 s.", "Its runs, timed or not, include those on the perfect crystal, and any on an element, but not those behind its hull of competing phases."]}}